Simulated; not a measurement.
{"formula": "MgCdS2", "space_group": "P4/mmm", "property": "effective masses", "method": {"name": "r²SCAN without spin–orbit coupling or phonons, as the bare bands' conductivity masses, averaged over each edge's carriers at 300 K", "program": "The DFT code and BoltzTraP2 26.3.1"}, "notes": ["A carrier's mass is the harmonic mean over directions.", "The distance to the next band is the least at one k-point, among the states within 0.1 eV of the edge."], "caution": "Some of these results are doubtful; see the notes after them.", "structure": {"cell": {"a": 3.782, "c": 5.355}, "sites": [["Mg", "1a", 0, 0, 0], ["Cd", "1d", 0.5, 0.5, 0.5], ["S", "1b", 0, 0, 0.5], ["S", "1c", 0.5, 0.5, 0]], "relaxed_in": "r²SCAN", "starting_structure": "a calculated one from the Materials Project"}, "values": {"electron_mass_mₑ": 0.24, "electron_masses_by_direction_mₑ": {"in the ab plane": 0.27, "along c": 0.19}, "electron_density_of_states_mass_mₑ": 0.24, "effective_density_of_conduction_states_at_300_K_per_cm3": 2.9e+18, "conduction_bottom_at": "M", "distance_to_the_next_conduction_band_eV": 1.82, "hole_mass_mₑ": 0.51, "hole_masses_by_direction_mₑ": {"in the ab plane": 0.78, "along c": 0.31}, "hole_density_of_states_mass_mₑ": 1.8, "effective_density_of_valence_states_at_300_K_per_cm3": 5.9e+19, "valence_top_at": "R", "distance_to_the_next_valence_band_eV": 0.01}, "ground_state": {"method": "r²SCAN", "program": "dft", "energy_above_hull_meV_per_atom": 69, "magnetic_order": "none"}, "notes_on_the_results": {"notes": ["The gap of these bands, 0.73 eV, is well under HSE06's with spin–orbit coupling, 1.23, so a light band's mass is probably too light.", "The remaining notes are on the crystal's structure and ground state.", "Another structure of this formula, one built by analogy in space group P-4m2, lies 51 meV per atom below the crystal.", "At its size, the gap in r²SCAN is typically 20 to 40% too narrow, by our tests, and can be under half the real one."], "on_the_method": {"known_error": "These bands' gap is far from HSE06's, which our tests don't cover, and a light band's mass can then be off by a factor of two or more."}}, "run_times": {"this_property": ["r²SCAN single point with band energies, 6 runs (4 atoms, 108 k-points): from 7 s (bands at 252 k-points) to 16 s (bands at 253 k-points) on 4 vCPUs (Intel Xeon), summing to 58 s.", "BoltzTraP2, band interpolation and Boltzmann transport (4 atoms, 3 bands, 791 irreducible k-points): 36 s on 4 vCPUs (Intel Xeon).", "Together these used 6.3 vCPU-minutes."]}}